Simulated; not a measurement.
{"formula": "BaEuI2Br2", "space_group": "P2/c", "property": "orbital make-up of the electronic states", "method": {"name": "r²SCAN+rVV10, with Löwdin's projections of the states", "program": "our DFT code", "known_error": "In our tests on 61 crystals, our DFT code and VASP agreed within 0.05 eV on a centre and 1 point on a share nine times in ten, but another choice of orbitals often changes a share by 10 to 60% of itself, and typically moves a centre by 0.1 eV, or by 0.3 for an early metal's d and 0.7 for a metal's p."}, "notes": ["Our DFT code projects the states on free atoms' orbitals, made orthogonal by Löwdin's method, and our own script averages over energy, so counts and shares are approximate.", "A shell's centre is the mean energy of the middle 80% of its filled states, over all its element's atoms, and its marks are the means around their 10% and 90% points. Its count includes its share of the bonds, so a formally empty shell has one too.", "Energies are from the valence-band top, and states are counted down to −12 eV, or −17 for Ba 5p, Eu 5d, I 5p and Br 4p. A shell may have gaps between its marks, so its centre is a mean and needn't be a level. Weight in a distant band can pull a mark far out, and the centre too.", "The shares of the highest filled and the lowest empty state are means over any states that are degenerate with them. Those within 0.3 eV can differ, since a flatter band nearby can outweigh that state.", "The rest of the states lies in shells that aren't named, such as most elements' outer s, or in no orbital, as between the atoms. At the lowest empty state it is so large that the named shells are a poor description. Most metals' empty p shells aren't projected on, so their neighbours' counts and shares take in part of that weight.", "The empty d shell of Ba is projected on for the shares, and not for the counts.", "The d shells of Ba and Eu are wide enough to take in part of the neighbours' states, so their weight in the filled states can be too high.", "The remaining notes are on the crystal's structure and ground state.", "r²SCAN can make the volume of a compound of divalent Eu 5% too small.", "r²SCAN puts europium's filled 4f states too high, so the real gap may be much wider than r²SCAN's.", "With spin–orbit coupling a gap in r²SCAN+rVV10 is usually too narrow, so it needn't be nearer the real one than the gap without.", "r²SCAN+rVV10 can choose the wrong magnetic order, or give one to a crystal that really has none."], "caution": "The crystal's structure or ground state is in some doubt; see the notes after the results.", "structure": {"cell": {"a": 7.688, "b": 8.022, "c": 7.946, "beta": 97.09}, "sites": [["Ba", "2e", 0, 0.25, 0.25], ["Eu", "2f", 0.5, 0.6602, 0.25], ["I", "4g", 0.2527, 0.055, 0.5846], ["Br", "4g", 0.2481, 0.4541, 0.9914]], "relaxed_in": "r²SCAN+rVV10", "starting_structure": "a calculated one, made by putting other elements into a structure from the Materials Project or the Crystallography Open Database and relaxing it with the learned potential PET-OMat"}, "values": {"filled_shells": {"Ba 5p": {"electrons_per_atom": 6.0, "centre_eV": -14.67, "lower_mark_eV": -14.8, "upper_mark_eV": -14.0}, "Eu 5d": {"electrons_per_atom": 1.2, "centre_eV": null, "lower_mark_eV": null, "upper_mark_eV": -3.1}, "Eu 4f": {"electrons_per_atom": 7.0, "centre_eV": -0.06, "lower_mark_eV": -0.1, "upper_mark_eV": 0.0}, "I 5p": {"electrons_per_atom": 5.6, "centre_eV": -3.37, "lower_mark_eV": -4.4, "upper_mark_eV": -2.5}, "Br 4p": {"electrons_per_atom": 5.5, "centre_eV": -4.77, "lower_mark_eV": -5.4, "upper_mark_eV": -3.9}}, "shares_within_0.3_eV_of_the_valence_band_top_percent": {"Eu 4f": 99}, "shares_within_0.3_eV_of_the_conduction_band_bottom_percent": {"Eu 5d": 42, "Ba 5d": 33, "Br 4p": 4, "I 5p": 2, "the rest": 19}, "shares_of_the_highest_filled_state_percent": {"Eu 4f": 98, "Br 4p": 1, "I 5p": 1}, "shares_of_the_lowest_empty_state_percent": {"Ba 5d": 7, "Eu 5d": 3, "Br 4p": 1, "I 5p": 1, "Eu 4f": 1, "the rest": 87}, "other_spins_edge_below_the_valence_band_top_eV": 2.17, "other_spins_edge_above_the_conduction_band_bottom_eV": 0.1, "top_and_bottom_have_opposite_spins": false}, "ground_state": {"method": "r²SCAN+rVV10", "program": "our DFT code", "energy_above_hull_meV_per_atom": 94, "magnetic_order": "ferromagnetic", "kind_of_order_is_decided_in_this_method": false}, "notes_on_the_results": {"notes": ["Part of Eu 5d lies far down, among the s bands, which pull its lower mark down to −15.9 eV, and can pull its centre too, which comes out at −6.18 eV, so neither is given as a value.", "The highest energy at which Ba 5p holds most of the states is −14.51 eV, and the next band begins 0.95 eV above that.", "These states are calculated without spin–orbit coupling, which would split Ba 5p, Br 4p, Eu 4f and I 5p.", "The remaining notes are on the crystal's structure and ground state.", "The magnetic order is undecided, since the lowest states are too close to rank with confidence.", "The gap depends on the order: in r²SCAN+rVV10 and on the same k-points, another state, with opposed spins and no net moment, has a gap that is 0.05 eV wider."]}, "run_times": {"this_property": ["Our DFT code, r²SCAN+rVV10 single point with density of states, 2 runs (12 atoms, 48 k-points, 392-point k-mesh for the density of states, spin-polarised): 3.0 to 3.1 min each on 16 vCPUs (Intel Xeon).", "Of these, the runs added for the analysis of the shells (methods run: r²SCAN+rVV10) used 50 vCPU-minutes.", "Of these, the runs added for the analysis of the band edges (methods run: r²SCAN+rVV10) used 48 vCPU-minutes.", "A calculation may also rest on runs that weren't added for it."]}}